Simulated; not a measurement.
{"formula": "GdScO3", "space_group": "R-3c", "property": "effective masses", "method": {"name": "r²SCAN without spin–orbit coupling or phonons, as the bare bands' conductivity masses, averaged over each edge's carriers at 300 K", "program": "The DFT code and BoltzTraP2 26.3.1"}, "notes": ["A carrier's mass is the harmonic mean over directions.", "The distance to the next band is the least at one k-point, among the states within 0.1 eV of the edge.", "Spin–orbit coupling on its heavy atoms can change the masses markedly.", "The moments are held in their order, which a real crystal may have lost at 300 K. Another order, even of nearly the same energy, can halve or double a heavy mass.", "Values are capped at 50 mₑ. A heavier mass is only rough, and the interpolation's noise can make it far too light.", "Coordinates of k are in the reciprocal axes of the conventional cell.", "The remaining notes are on the crystal's structure and ground state.", "The gap in r²SCAN is typically 20 to 30% too narrow, by our tests.", "r²SCAN can choose the wrong magnetic order, or give one to a crystal that really has none."], "caution": "Some of these results are doubtful; see the notes after them.", "values": {"electron_mass_mₑ": "over 50", "electron_masses_by_direction_mₑ": {"in the ab plane": "over 50", "along c": "over 50"}, "electron_density_of_states_mass_mₑ": "over 50", "conduction_bottom_at": "zone-boundary point k = (0, 0.5, 1)", "distance_to_the_next_conduction_band_of_its_spin_eV": 0.01, "hole_mass_mₑ": 0.98, "hole_masses_by_direction_mₑ": {"in the ab plane": 1.4, "along c": 0.61}, "hole_density_of_states_mass_mₑ": 0.97, "effective_density_of_valence_states_at_300_K_per_cm3": 2.4e+19, "valence_top_at": "Γ", "distance_to_the_next_valence_band_of_its_spin_eV": 0.51}, "structure": {"cell": {"a": 5.67, "c": 13.604}, "sites": [["Gd", "6a", 0, 0, 0.25], ["Sc", "6b", 0, 0, 0], ["O", "18e", 0.3932, 0, 0.25]], "relaxed_in": "r²SCAN", "starting_structure": "a calculated one from the Open Quantum Materials Database"}, "ground_state": {"method": "r²SCAN", "program": "dft", "energy_above_hull_meV_per_atom": 76, "magnetic_order": "antiferromagnetic"}, "notes_on_the_results": {"notes": ["Electrons, whose edge lies at the zone-boundary point k = (0, 0.5, 1): 110 mₑ in the ab plane and 86 along c, with a harmonic mean of 100. Their density-of-states mass, with all bands and valleys, is 65 mₑ. At the edge's own wavevector, the next band of its spin lies 0.02 eV higher. Among the states within 0.1 eV of the edge, that vertical distance falls to about 0.01 eV.", "HSE06 puts the conduction bottom at Γ, so the electrons' masses may differ from these.", "The conduction bottom may be gadolinium's empty 4f level, as it chiefly was in 13 of the 29 crystals with Gd and a gap over 4 eV whose edges we analysed. The electrons' masses then depend strongly on where that level falls, and in one repeat a second code's was nearly three times as heavy.", "The remaining notes are on the crystal's structure and ground state.", "The crystal lies 76 meV per atom above another structure of this formula, a measured one (COD 1539552) in space group Pnma."], "on_the_method": {"known_error": "We have no test on magnets or on bands as narrow as its electrons', whose masses depend strongly on the functional, and whose real carriers often hop as small polarons."}}, "run_times": {"this_property": ["r²SCAN single point with band energies, 5 runs (10 atoms, 7×7×7 k-mesh, spin-polarised): from 12 s (bands at 49 k-points) to 35 s (bands at 320 k-points) on 16 vCPUs (AMD EPYC), summing to 94 s.", "r²SCAN single point with band energies (10 atoms, 7×7×7 k-mesh, bands at 1 k-point, spin-polarised): 25 s on 4 vCPUs (AMD EPYC).", "BoltzTraP2, band interpolation and Boltzmann transport (10 atoms, 22 bands, 248 irreducible k-points): 11 s on 4 vCPUs (AMD EPYC).", "Together these used 27 vCPU-minutes."]}}